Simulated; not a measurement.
{"formula": "SrZnSb", "space_group": "C2/m", "property": "Mössbauer parameters", "of": {"nucleus": "121Sb"}, "method": {"name": "r²SCAN+rVV10", "program": "dft", "known_error": "In our tests its isomer shifts missed 16 measured ones by 0.5 mm/s on average, and its quadrupole couplings missed 83 measured ones of various elements, three of them Sb's, by 10% in the median."}, "notes": ["The parameters are for atoms at rest. Velocities are for the γ ray of 37.13 keV. The coupling is eQVzz, for the ground level's tabulated quadrupole moment Q of −543 mb (Stone, IAEA, INDC(NDS)-0833, 2021).", "The isomer shift is against InSb, from the density at the nucleus by a straight line that is fitted to the measured shifts of 16 sites. In our tests that line put InSb itself at +0.47 mm/s, and not at zero. How well it ranks similar crystals hasn't been tested.", "Spin–orbit coupling is left out, which can move the gradients at and beside Sb. In our tests it moved some heavy elements' by next to nothing, and Bi's in Bi₂Se₃ by over half.", "The remaining notes are on the crystal's structure and ground state.", "Without spin–orbit coupling, a narrow gap in r²SCAN+rVV10 of a compound of Sb, Te, Hg or Tl can be too wide as well as too narrow."], "structure": {"cell": {"a": 11.036, "b": 4.645, "c": 6.903, "beta": 99.2}, "sites": [["Sr", "4i", 0.122, 0, 0.2694], ["Zn", "4i", 0.3976, 0, 0.0644], ["Sb", "4i", 0.1731, 0, 0.7631]], "relaxed_in": "r²SCAN+rVV10", "starting_structure": "a calculated one from the Alexandria database"}, "values": {"sites": {"Sb": {"isomer_shift_mm_per_s": 1.08, "quadrupole_coupling_mm_per_s": -3.24, "Vzz_1e21_V_per_m2": 7.38, "asymmetry": 0.41, "Vzz_axis": "along b"}}}, "ground_state": {"method": "r²SCAN+rVV10", "program": "dft", "energy_above_hull_meV_per_atom": 90, "magnetic_order": "none"}, "notes_on_the_results": {"notes": ["By Löwdin's projections, Sb's valence shell holds 1.57 s and 4.22 p electrons, of which the p orbital along the axis of Vzz holds 1.40 electrons, and the two across it 1.41 each on average. These counts move charge from anions to cations, so they compare only between sites with like neighbours, and to about 0.03 electron. In our tests an imbalance of under 0.2 electron followed the gradient poorly. In a few test crystals an s electron was worth about −19 mm/s of shift, and a p electron +1."]}, "run_times": {"this_property": ["r²SCAN+rVV10 single point with electric field gradients (6 atoms, 240 k-points): 20 s on 4 vCPUs (AMD EPYC).", "r²SCAN+rVV10 single point (6 atoms, 240 k-points): 26 s on 4 vCPUs (AMD EPYC).", "Together these used 3.1 vCPU-minutes."]}}